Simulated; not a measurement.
{"subject": "Diffusion of one S adatom on Pd(111)", "series": ["Adatoms on Pd(111), in which the adatom changes", "S adatoms on metals' close-packed faces, in which the substrate's metal changes"], "substrate": "The cell has Pd₆₄ and one adatom, in 10.96 × 10.96 Å at 60°, and is 22.1 Å high. It was cut from the fcc crystal (a = 3.875 Å in PBEsol), with close-packed rows along x, and its lowest 32 atoms are held. The clean slab was relaxed in each semilocal method, also from one random shake, which found nothing lower by over 0.02 eV. No other reconstruction was tried, whatever the real face does.", "method": {"PBEsol": "Plane-wave PAW in the DFT code, with a cutoff of 420 eV (the middle of a smooth one), 3 × 3 k-points centred on Γ, Gaussian smearing of 0.15 eV extrapolated to zero, and a dipole correction. Sites and saddles were run without spin, unless a test of each found a lower magnetic state. Each site and saddle is converged to 0.03 eV/Å on DFT's own forces, and each saddle's DFT curvature along its path is negative or nearly zero, unless a doubt says otherwise. Forces had an SCF tolerance of 1e-6 eV an atom, which is looser than the default. Each energy had the default, and the program's search for lower electronic states. In a magnetic slab that search keeps the order of the slab's moments.", "r²SCAN+rVV10": "Converged in the same way at its own lattice constant (+0.4%), with a cutoff of 450 eV. Its points began at PBEsol's, and it had no search of its own for other sites or paths.", "RPBE": "Converged in the same way at its own lattice constant (+2.7%), with a cutoff of 420 eV. Its points began at PBEsol's, and it had no search of its own for other sites or paths.", "search": "The learned potential PET-MAD-S v1.6.0 and then PET-OMAD-S v1.0.0, corrected to this case's 9 PBEsol points, proposed the structures. From 6 unlike places it found 2 sites and traced 2 paths between sites. Exchange with the surface's atoms isn't covered. Every energy here is DFT's, but which sites a saddle joins, and the stability of each point in other directions, rest on that corrected potential.", "left_out": "The energies have no zero-point or thermal part, and no spin–orbit coupling. The cell is neutral, and the surface has no defects but those named."}, "known_errors": ["Against 87 measured barriers on flat faces, mostly of metals, r²SCAN+rVV10's median error is 26% (0.08 eV), more often too high than too low, which misses our mark of 20%. Between cases that share an adatom or a substrate and differ by over 0.1 eV, it has the right order in 169 of 186 pairs, with a mean error of 47% of the mean difference. The measurements have errors too, and those of different laboratories sometimes differ severalfold. On the 67 that all three have, the median errors are 25% in r²SCAN+rVV10, 26% in PBEsol and 19% in RPBE.", "Against 26 measured adsorption energies of metal atoms, nearly all on metals, r²SCAN+rVV10's median error is 26% (0.53 eV; always guessing the measured median gives 15%), and it binds too strongly in 21. That misses our mark of 10%.", "A harder search from other starts, begun on another potential, was made for 24 random cases of this sort. It changed none of 31 barriers by over 0.03 eV, and 2 more had a value in only one of the searches. Rearranged structures are only met by chance, and it met one over 0.1 eV below the usual search's lowest in 1 of those cases. In one its lowest site was 1.6 eV (20%) higher.", "In 15 random cases on flat metals, two more layers with a finer k-mesh and more vacuum changed barriers by a mean of 0.01 eV (2% of their mean size) and at most 0.03 eV, and adsorption energies by a mean of 0.04 eV (1% or less of their mean size) and at most 0.14 eV. In 1 case the larger cell gave no barrier. In one more the two cells' lowest sites were unlike structures, 2.8 eV apart.", "In 11 random cases on flat metals, a wider cell changed barriers by a mean of 0.01 eV (3% of their mean size) and at most 0.07 eV, and adsorption energies by a mean of 0.04 eV (1% of their mean size) and at most 0.11 eV. In one more the two cells' lowest sites were unlike structures, 1.1 eV apart."], "meanings": "An adsorption energy is from the clean slab and the free atom, and is negative where the atom binds. A barrier for hopping is the highest saddle on the lowest route that was found from the adatom's lowest site to a copy of it, less that site's energy. A structure counts as rearranged, and not as a site, if an atom of the slab has left its place, or if the adatom lies over 2 Å below where it would touch the slab from above (by covalent radii).", "doubts": ["Some of these results are doubtful; see the notes after them."], "energies_eV": {"barrier for hopping, in the easiest direction": {"PBEsol": 0.394, "r²SCAN+rVV10": 0.379, "RPBE": 0.355}, "adsorption energy": {"PBEsol": -5.676, "r²SCAN+rVV10": -5.189, "RPBE": -4.55}}, "agreement_between_methods": ["The barrier for hopping spans 0.039 eV among these 3 methods, or 10% of their mean size.", "The adsorption energy spans 1.126 eV among these 3 methods, or 22% of their mean size.", "They agree on the sign of each energy that more than one of them gives."], "rates_per_second": {"about": "At 25, 100, 250 and 400 °C, for crossing one copy of that saddle from the site that its barrier counts from, by transition-state theory with no tunnelling or recrossing. Every method takes PBEsol's prefactors, which treat the adatom alone, on a held slab, as a quantum harmonic oscillator. The prefactors haven't been checked against measurements, and an error of 0.1 eV in a barrier changes a rate 49-fold at 25 °C and 5.6-fold at 400 °C.", "hopping, in the easiest direction": {"prefactor": "6.4e12, 6.4e12, 6.3e12, 6.3e12 (from vibrations of 7.9, 7.9 and 10.1 THz at the site, and 10.0 and 10.1 THz across the saddle)", "PBEsol": "1.4e6, 3.0e7, 1.0e9, 7.1e9", "r²SCAN+rVV10": "2.5e6, 4.8e7, 1.4e9, 9.1e9", "RPBE": "6.4e6, 1.0e8, 2.4e9, 1.4e10", "fastest_over_slowest": "4.6, 3.4, 2.4, 2"}}, "routes_in_PBEsol": {"barrier for hopping, in the easiest direction": "Routes of this height span the whole plane. On the corrected potential one of them has 2 moves, of 1.6 and 1.6 Å, and advances by (1.4, 2.4) Å."}, "sites_and_saddles_in_PBEsol": {"lowest site": {"place": "an fcc hollow (above no atom of the second layer)", "nearest_neighbours_A": "3 Pd at 2.21", "height_over_the_clean_slab's_outermost_atom_A": 1.51, "most_displaced_atom_of_the_slab": "Pd, by 0.10 Å", "adatom's_Bader_charge_e": -0.12, "adatom's_Hirshfeld_moment_muB": 0.0, "change_in_the_work_function_eV": -0.03, "atoms_around_the_adatom_A": "S 0.00 0.00 0.00; Pd -1.44 -0.83 -1.45; Pd 0.00 1.67 -1.45; Pd 1.44 -0.83 -1.45; Pd 2.77 1.60 -1.50; Pd 0.00 -3.20 -1.50; Pd -2.77 1.60 -1.50; Pd 1.37 0.79 -3.73; Pd 0.00 -1.58 -3.73; Pd -1.37 0.79 -3.73"}, "saddle of the hop": {"energy_over_the_lowest_site_eV": 0.394, "place": "a bridge", "nearest_neighbours_A": "2 Pd at 2.17, 1 Pd at 2.58", "height_over_the_clean_slab's_outermost_atom_A": 1.46, "most_displaced_atom_of_the_slab": "Pd, by 0.23 Å", "adatom's_Bader_charge_e": -0.14, "adatom's_Hirshfeld_moment_muB": 0.0, "change_in_the_work_function_eV": -0.03, "adatom's_rough_share_of_the_motion_along_the_path": 0.87, "atoms_around_the_adatom_A": "S 0.00 0.00 0.00; Pd 0.78 -1.36 -1.50; Pd -0.79 1.35 -1.50; Pd 1.94 1.12 -1.28; Pd -1.97 -1.14 -1.31; Pd 0.68 0.39 -3.69; Pd 0.68 3.62 -1.47; Pd 3.48 -1.22 -1.47; Pd -0.69 -3.63 -1.46; Pd -3.49 1.21 -1.46"}, "other site 1": {"energy_over_the_lowest_site_eV": 0.082, "place": "an hcp hollow (above an atom of the second layer)", "nearest_neighbours_A": "3 Pd at 2.21", "height_over_the_clean_slab's_outermost_atom_A": 1.53, "most_displaced_atom_of_the_slab": "Pd, by 0.09 Å", "adatom's_Bader_charge_e": -0.11, "adatom's_Hirshfeld_moment_muB": 0.0, "change_in_the_work_function_eV": -0.05, "atoms_around_the_adatom_A": "S 0.00 0.00 0.00; Pd 1.43 0.82 -1.47; Pd -1.43 0.83 -1.47; Pd 0.00 -1.65 -1.47; Pd -2.77 -1.60 -1.53; Pd 0.00 3.20 -1.53; Pd 2.77 -1.60 -1.53; Pd 0.00 0.00 -3.76"}}, "clean_surface": {"work_function_eV": {"PBEsol": 5.4, "r²SCAN+rVV10": 5.29, "RPBE": 5.04}, "top_layer's_d_band_centre_from_the_Fermi_level_eV": {"PBEsol": {"Pd": -1.79}}, "largest_Hirshfeld_moment_of_an_atom_muB": {"PBEsol": 0.0, "r²SCAN+rVV10": 0.5, "RPBE": 0.41}}, "free_atom": {"moment_muB": {"PBEsol": 2.0, "r²SCAN+rVV10": 2.0, "RPBE": 2.0}}, "notes_on_the_results": {"doubts": ["The clean slab is magnetic in r²SCAN+rVV10 (up to 0.50 μB on an atom) and RPBE (up to 0.41 μB on an atom), but not in PBEsol. That magnetism may be an error of the functional, which its values then carry."]}, "run_times": ["r²SCAN+rVV10 relaxation of a bulk metal in the DFT code (1 atoms): 9 s on 8 vCPUs (AMD EPYC).", "r²SCAN+rVV10 relaxation of a clean slab (64 atoms): 696 s on 16 vCPUs (AMD EPYC).", "PBEsol relaxation of a bulk metal in the DFT code (1 atoms): 7 s on 8 vCPUs (AMD EPYC).", "PBEsol relaxation of a clean slab, 2 runs (64 atoms): 76 to 222 s each on 16 vCPUs (AMD EPYC).", "search for sites and paths on the learned potential PET-MAD-S v1.6.0 (65 atoms): 118 s on 8 vCPUs (AMD EPYC).", "PBEsol single points that steer the search in the DFT code, 2 runs (65 atoms): 8 to 17 s each on one H100.", "search for sites and paths on the learned potential PET-OMAD-S v1.0.0, corrected to the DFT points so far, 3 runs (65 atoms): 76 to 161 s each on 8 vCPUs (AMD EPYC).", "PBEsol points that settle a minimum, and its search for lower states, in the DFT code, 2 runs (65 atoms): 36 to 46 s each on one H100.", "PBEsol points that settle a saddle, and its search for lower states, in the DFT code (65 atoms): 38 s on one H100.", "PBEsol single point of a clean slab, with the search for lower states, in the DFT code (64 atoms): 229 s on 16 vCPUs (AMD EPYC).", "PBEsol states of a free atom in the DFT code (1 atoms): 37 s on 8 vCPUs (AMD EPYC).", "PBEsol single points for the adatom's vibrations in the DFT code, 2 runs (65 atoms): 23 to 25 s each on one H100.", "r²SCAN+rVV10 single point of a clean slab, with the search for lower states, in the DFT code (64 atoms): 250 s on 16 vCPUs (AMD EPYC).", "r²SCAN+rVV10 states of a free atom in the DFT code (1 atoms): 236 s on 8 vCPUs (AMD EPYC).", "r²SCAN+rVV10 points that settle a minimum, and its search for lower states, in the DFT code, 2 runs (65 atoms): 32 to 37 s each on one H100.", "r²SCAN+rVV10 points that settle a saddle, and its search for lower states, in the DFT code (65 atoms): 45 s on one H100.", "RPBE relaxation of a bulk metal in the DFT code (1 atoms): 12 s on 8 vCPUs (AMD EPYC).", "RPBE relaxation of a clean slab, 2 runs (64 atoms): 30 to 203 s each on 16 vCPUs (AMD EPYC).", "RPBE single point of a clean slab, with the search for lower states, in the DFT code (64 atoms): 193 s on 16 vCPUs (AMD EPYC).", "RPBE states of a free atom in the DFT code (1 atoms): 31 s on 8 vCPUs (AMD EPYC).", "RPBE points that settle a minimum, and its search for lower states, in the DFT code, 2 runs (65 atoms): 30 to 35 s each on one H100.", "RPBE points that settle a saddle, and its search for lower states, in the DFT code (65 atoms): 39 s on one H100."]}